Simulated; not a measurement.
{"formula": "PtGe", "space_group": "C2/m", "property": "optical response and colour of a metal", "method": {"name": "r²SCAN", "program": "dft", "known_error": "In our tests on 21 metals, its reflectance near 633 nm missed the measured one by 4 percentage points in the median, but by 19 to 28 in copper, TiN and AuAl₂, and in an earlier test by 38 in VN."}, "notes": ["The spectrum is that of independent particles, without local fields or spin–orbit coupling. The free electrons' damping isn't calculated, but taken as 0.1 eV. The transitions between bands are smeared by 0.1 eV, and their lifetimes, which would smooth peaks and dips, are left out.", "A reflectance is a flat surface's at normal incidence, and the colour is that of its mirror reflection in daylight. They and ε are means over polarisations. The film is free-standing and has that mean ε, and the sunlight is AM1.5G. The sphere is far smaller than the wavelength, and a value for a range is a mean over photon energy. The dip is the lowest clear local minimum from 390 to 750 nm, and its place is only rough.", "The lowest plasmon is taken as the first energy at which ε₁ rises through zero with an ε₂ under 2, or under 5 if that zero is sharp. The strongest peak of energy loss can lie far higher. Over 8 eV ε₁ often grazes zero, so the plasmon can be many eV wide, and another zero could have counted. Its energy hasn't been tested against measurement."], "values": {"unscreened_plasma_energy_of_free_electrons_eV": 5.72, "least_unscreened_plasma_energy_over_polarisations_eV": 5.44, "polarisation_of_plasmon_and_onset": "none, as they are those of the mean ε", "lowest_plasmon_eV": 18.96, "interband_onset_eV": null, "reflectance_percent": {"450 nm": 53, "550 nm": 52, "633 nm": 50, "650 nm": 50}, "permittivity_at_633_nm": {"ε1": 3.9, "ε2": 19}, "dip_in_reflectance": {"wavelength_nm": 610, "reflectance_percent": 50}, "interband_ε2": {"0.5 eV": 26, "0.75 eV": 26, "1 eV": 26, "1.25 eV": 27, "1.5 eV": 22, "2 eV": 18, "3 eV": 19, "5 eV": 9.0}, "colour_CIELAB": {"L*": 77, "a*": -2, "b*": -1, "C*": 2}, "sunlight_absorbed_by_an_opaque_piece_percent": 42, "daylight_through_a_10_nm_film_percent": 21, "width_of_hyperbolic_range_eV": 0.0, "absorption_of_a_small_sphere_in_water_um2_per_um3": {"400 to 700 nm": 12, "700 to 1350 nm": 6.0}, "mean_interband_ε2_from_800_to_2500_nm": 26}, "structure": {"cell": {"a": 5.793, "b": 4.768, "c": 5.025, "beta": 101.73}, "sites": [["Pt", "4i", 0.2333, 0, 0.1741], ["Ge", "4i", 0.325, 0, 0.6863]], "relaxed_in": "r²SCAN", "starting_structure": "a calculated one from the Alexandria database"}, "ground_state": {"method": "r²SCAN", "program": "dft", "energy_above_hull_meV_per_atom": 100, "magnetic_order": "none"}, "notes_on_the_results": {"notes": ["The free electrons' plasma energy is 5.72 eV (5.9 along b, 5.8 at 6° from a and 5.4 nearly perpendicular to the ab plane). The mean ε₁ first rises through zero at 1.65 eV, but with an ε₂ of 21 that is too damped to count as a plasmon. The lowest zero that is sharp, or has little loss, is the plasmon at 18.96 eV.", "Up to 8 eV, the mean ε₂ of the transitions between bands has local peaks of 27 at 1.1 eV and 22 at 2.4 eV. It is already over 1 at 0.3 eV, the lowest energy that is looked at, so no onset is given. A clear window, in which it stays under 1 just above the plasmon, is looked for only where the plasmon lies under 5 eV.", "At 633 nm, by axis, ε is −3.3 + 21i at 38° from c, 6.2 + 15i at 50° from a and 8.8 + 21i along b. Depending on the polarisation, the reflectance runs from 43 to 57%, a contrast of 14 points.", "The absorption of a small sphere of it in water has no strong, clear peak between 0.5 and 5 eV, but rises to 58 μm² per μm³ by 5 eV. The sphere's plasmon needs ε₁ near −3.5 and a small ε₂.", "From 1.43 eV to 3.55 eV, ε₁ is negative for one polarisation and positive for another, and that is the widest of several such stretches. But to count as hyperbolic it has to be larger in size than ε₂ in both, and no such range is 0.05 eV wide. Within that stretch it comes nearest at 1.74 eV, where ε is −5.9 + 22i at 28° from a and 5.4 + 20i along b.", "The remaining notes are on the crystal's structure and ground state.", "The crystal lies 100 meV per atom above another structure of this formula, a measured one (COD 2107071) in space group Pnma."]}, "run_times": {"this_property": ["r²SCAN single point with independent-particle optics (4 atoms, 1,008 k-points, 252-point k-mesh for the optics, 64 bands, k·p interpolation between the k-points): 57 s on 4 vCPUs (AMD EPYC)."]}}